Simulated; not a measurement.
{"formula": "K2AsH", "space_group": "Cmcm", "property": "Bader charges", "method": {"name": "r²SCAN+rVV10, with Bader's analysis of the density", "program": "our DFT code", "known_error": "In our tests on over 100 crystals, our DFT code's and VASP's mean charges of an element differed by 0.01 e in the median, and by about 0.3 e at most, in perchlorates, where our DFT code's match a calculation with all the electrons."}, "notes": ["A Bader charge is not an oxidation state: in a salt it's usually smaller, and in an alloy it also counts how the atoms share the space.", "Our own script averages the atoms' charges, and gives any maximum of the density on a bond between two like atoms of a non-metal or metalloid to those atoms.", "The remaining notes are on the crystal's structure and ground state.", "The gap in r²SCAN+rVV10 is typically 20 to 30% too narrow, by our tests."], "structure": {"cell": {"a": 8.081, "b": 7.527, "c": 8.075}, "sites": [["K", "8e", 0.2485, 0, 0], ["As", "4c", 0, 0.255, 0.25], ["H", "4c", 0, 0.0501, 0.25]], "relaxed_in": "r²SCAN+rVV10", "starting_structure": "a calculated one from the Alexandria database"}, "values": {"mean_charges_e": {"K": 0.76, "As": -1.13, "H": -0.4}, "mean_basin_volumes_Å3": {"K": 25.3, "As": 54.2, "H": 12.0}}, "ground_state": {"method": "r²SCAN+rVV10", "program": "our DFT code", "energy_above_hull_meV_per_atom": 0, "magnetic_order": "none"}, "notes_on_the_results": {"notes": ["The basins leave out 5% of the cell, where the density is under 0.001 electrons per bohr³."]}, "run_times": {"this_property": ["Our DFT code, r²SCAN+rVV10 single point with Bader charges (8 atoms, 150 k-points): 20 s on 4 vCPUs (Intel Xeon)."]}}